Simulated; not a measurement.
{"formula": "Ba2NdIrO6", "space_group": "Fm-3m", "property": "relaxed structure and formation energy", "method": {"name": "r²SCAN", "program": "our DFT code", "known_error": "On compounds of trivalent lanthanides with 4f in the core in our tests, it missed measured volumes by 1.5% and five formation enthalpies by 0.1 eV per atom on average. Its competing phases and elements may have used one too. Put on one zero, their energies agreed within 0.13 meV per atom in nine of ten, but about one magnetic run in fifty ended in another state."}, "notes": ["A learned potential took the relaxation's first steps, and DFT finished it. No distortion of lower symmetry was looked for, except any that an order of spins or orbitals brings, so the crystal may be unstable against one.", "The values with spin–orbit coupling rest on a further run, with no atom moved and the spins started along c. All the others leave it out. The coupling's change in the states at the Fermi level is from a coarse mesh of k-points, which in our tests left it up to 0.06 per eV per atom off.", "The hull is built from a list of measured and predicted phases of these elements, in the same method. Most of those were relaxed by a learned potential and then loosely by DFT, which in a few left the potential's cell as it was.", "The states at the Fermi level are averaged over about 0.1 eV.", "The formation energy is relative to bcc Ba, double hcp Nd, fcc Ir and O₂ molecules.", "Nd is calculated as trivalent, with its 4f electrons held in the core, so their moment and levels are left out. Its PAW file is pslibrary's, regenerated with an added f projector that was set by agreement with VASP.", "Holding 4f in the core leaves false steps in formation energy from one lanthanide to the next. In our tests against measurement, and relative to La₂O₃, the sesquioxides in plain r²SCAN are bound too weakly by 0.4 eV for each Pr, 0.25 for Nd and 0.1 for Sm, and too strongly by up to 0.1 for Tb to Er and 0.2 for Tm. Gd's and Lu's, with 4f in the valence, are 0.15 and 0.2 too weak on that scale. The steps are smaller in alloys. The energy above the hull mostly cancels these steps. A frozen 4f shell overstates the lanthanides' contraction. In our r²SCAN tests against measured cells, insulators' volumes were typically 2% too large with Pr or Nd and 1 to 2% too small with Dy to Tm, against 0.5% too large with Y, La or Lu.", "Without a U, r²SCAN can turn an insulating oxide or halide with moments into a metal.", "Its values with spin–orbit coupling are our DFT code's without it, plus the changes that VASP finds in r²SCAN, since our DFT code can't add it with our PAW files that hold 4f electrons in the core.", "The magnetic orders were compared without spin–orbit coupling, which is strong on Ir, and can change which is lowest.", "r²SCAN can give a metal moments that are too large, or that the real one lacks, and can choose the wrong order."], "caution": "Some of these results are doubtful; see the notes after them.", "structure": {"cell": {"a": 8.52}, "sites": [["Ba", "8c", 0.25, 0.25, 0.25], ["Nd", "4a", 0, 0, 0], ["Ir", "4b", 0.5, 0.5, 0.5], ["O", "24e", 0.2701, 0, 0]], "relaxed_in": "r²SCAN", "before_relaxation": {"source": "a calculated one from the Materials Project", "space_group": "Fm-3m", "cell": {"a": 8.592}, "sites": [["Ba", "8c", 0.25, 0.25, 0.25], ["Nd", "4a", 0, 0, 0], ["Ir", "4b", 0.5, 0.5, 0.5], ["O", "24e", 0.269, 0, 0]]}}, "values": {"formation_energy_eV_per_atom": -2.526, "energy_above_hull_meV_per_atom": 0, "band_gap_eV": 0.0, "states_at_fermi_level_per_eV_per_atom": 0.3, "unenhanced_sommerfeld_coefficient_mJ_per_K2_per_mol_of_atoms": 0.7, "density_g_per_cm3": 7.6, "volume_Å3_per_atom": 15.46, "magnetic_order_without_4f_moments": "ferromagnetic", "kind_of_order_is_decided_in_this_method": true, "net_moment_without_4f_moments_μB_per_formula_unit": 2.0, "formation_energy_with_spin_orbit_eV_per_atom": -2.531, "band_gap_with_spin_orbit_eV": 0.0, "states_at_fermi_level_with_spin_orbit_per_eV_per_atom": 0.35, "dimensions_of_bonding": 3, "is_polar": false, "nearest_neighbours_Å": {"Ir–O": 1.96, "Nd–O": 2.3, "Ba–O": 3.02}, "neighbours": {"Ba": "12 O at 3.02 Å [BaO₁₂ cuboctahedron]", "Nd": "6 O at 2.30 Å [NdO₆ octahedron]", "Ir": "6 O at 1.96 Å [IrO₆ octahedron]", "O": "1 Ir at 1.96 Å, 1 Nd at 2.30 Å and 4 Ba at 3.02 Å"}, "shortest_distances_of_other_pairs_Å": {"Ba–Nd": 3.69, "Ba–Ir": 3.69}, "lowest_mixture_of_other_formulas": [{"formula": "Ba3NdIr2O9", "space_group": "C2/c", "share_of_atoms": 0.5, "formation_energy_eV_per_atom": -2.3, "structure_is_from": "the Materials Project"}, {"formula": "Ba3IrO6", "space_group": "C2/m", "share_of_atoms": 0.333, "formation_energy_eV_per_atom": -2.226, "structure_is_from": "OQMD"}, {"formula": "Nd2O3", "space_group": "Ia-3", "share_of_atoms": 0.167, "formation_energy_eV_per_atom": -3.616, "structure_is_from": "the Materials Project"}], "energy_above_that_mixture_meV_per_atom": -31}, "notes_on_the_results": {"notes": ["Another structure of this formula, one built by analogy with a form of Ba₂LaIrO₆, in space group C2/m, lies 1 meV per atom below the crystal, which counts as a tie, and has nearly the same volume.", "The relaxed crystal is itself among the listed phases, one from the Materials Project, and the Materials Project or the COD lists a sample in its space group.", "The Ir ions lie on a symmetry axis and, by a rough count from the net moment, may have their d level partly filled. Uniform strains that split it led to no clearly lower state, but no run started from a Jahn–Teller distortion that alternates from ion to ion. So r²SCAN could have missed a gap that needs such a distortion, or an order of the orbitals or charges.", "It has no gap, as the valence and conduction bands overlap, by at least 0.48 eV.", "In VASP's r²SCAN it has no gap with spin–orbit coupling, as the valence and conduction bands, of both spins together, overlap by at least 0.31 eV. Without it there is none, as they overlap by at least 0.48 eV. The two overlaps come from different k-points, so a change in them needn't all be the coupling's.", "By the formula's charges, its Ir has four 5d electrons, and in an octahedron spin–orbit coupling usually leaves such an ion with no moment (J = 0). So the real crystal may well have no moments on Ir, and no order of them. In our tests K₂OsBr₆ and Ba₂YIrO₆ kept their moments even with the coupling, though both are really non-magnetic (Warzanowski et al., doi:10.1103/PhysRevB.108.125120, 2023; and Hammerath et al., arXiv:1707.06027, 2017)."]}, "run_times": {"relaxation_and_ground_state": ["The learned potential PET-OMat, first guess at the structure, which DFT may not use (10 atoms): 8 s on 4 vCPUs (AMD EPYC).", "Our DFT code, r²SCAN single point, 12 runs: from 6 s (10 atoms, 6×6×6 k-mesh, light settings) to 26 s (20 atoms, 108 k-points, spin-polarised, light settings) on 4 vCPUs (AMD EPYC), summing to 2.1 min.", "Our DFT code, r²SCAN single point, 5 runs (spin-polarised): from 12 s (20 atoms, 108 k-points, light settings) to 40 s (40 atoms, 128 k-points) on 16 vCPUs (AMD EPYC), summing to 1.8 min.", "Our DFT code, r²SCAN relaxation, 5 runs (spin-polarised): from 10 s (10 atoms, 6×6×6 k-mesh, 5 steps) to 54 s (40 atoms, 100 k-points, 6 steps) on 16 vCPUs (AMD EPYC), summing to 2.1 min.", "Our DFT code, r²SCAN single point with band energies, 3 runs (10 atoms, 8×8×8 k-mesh, spin-polarised): from 10 s (bands at 68 k-points) to 17 s (bands at 178 k-points) on 16 vCPUs (AMD EPYC), summing to 37 s.", "Our DFT code, r²SCAN single point with band energies, 2 runs (10 atoms, 8×8×8 k-mesh, spin-polarised): 20 s (bands at 10 k-points) and 21 s (bands at 15 k-points) on 4 vCPUs (AMD EPYC)."]}}